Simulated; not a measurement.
{"formula": "AgSnVO5", "space_group": "C2/c", "property": "Mössbauer parameters", "of": {"nucleus": "119Sn"}, "method": {"name": "r²SCAN", "program": "dft", "known_error": "In our tests its isomer shifts missed 27 measured ones by 0.12 mm/s on average, and its splittings were typically a quarter off, and too large for tin(II)."}, "notes": ["The parameters are for atoms at rest. Velocities are for the γ ray of 23.87 keV. The splitting has the sign of eQVzz, for the excited level's tabulated quadrupole moment Q of −132 mb (Stone, IAEA, INDC(NDS)-0833, 2021).", "The isomer shift is against CaSnO₃ or SnO₂, from the density at the nucleus by a straight line that is fitted to the measured shifts of 27 sites. How well it ranks similar crystals hasn't been tested.", "Spin–orbit coupling is left out, which can move the gradients at and beside Sn. In our tests it moved some heavy elements' by next to nothing, and Bi's in Bi₂Se₃ by over half.", "The remaining notes are on the crystal's structure and ground state.", "r²SCAN puts Cu's and Ag's filled d levels too high, so such a compound's gap is typically 0.8 to 1.5 eV too narrow, and can close."], "values": {"sites": {"Sn": {"isomer_shift_mm_per_s": 0.05, "quadrupole_splitting_mm_per_s": 1.45, "Vzz_1e21_V_per_m2": -17.5, "asymmetry": 0.13, "Vzz_axis": "towards a neighbouring O"}}}, "structure": {"cell": {"a": 7.106, "b": 9.016, "c": 7.356, "beta": 113.69}, "sites": [["Ag", "4e", 0, 0.3307, 0.25], ["Sn", "4a", 0, 0, 0], ["V", "4e", 0, 0.6734, 0.25], ["O", "4e", 0, 0.0801, 0.25], ["O", "8f", 0.0937, 0.2123, 0.6206], ["O", "8f", 0.1925, 0.4366, 0.9112]], "relaxed_in": "r²SCAN", "starting_structure": "a calculated one from the Alexandria database"}, "ground_state": {"method": "r²SCAN", "program": "dft", "energy_above_hull_meV_per_atom": 33, "magnetic_order": "none"}, "notes_on_the_results": {"notes": ["By Löwdin's projections, Sn's valence shell holds 0.80 s and 1.46 p electrons, of which the p orbital along the axis of Vzz holds 0.49 electrons, and the two across it 0.48 each on average. These counts move charge from anions to cations, so they compare only between sites with like neighbours, and to about 0.03 electron. In our tests an imbalance of under 0.2 electron followed the gradient poorly. In a few test crystals an s electron was worth about +3.6 mm/s of shift, and a p electron −0.4."]}, "run_times": {"this_property": ["r²SCAN single point with electric field gradients (16 atoms, 175 k-points): 8 s on 16 vCPUs (AMD EPYC).", "r²SCAN single point (16 atoms, 175 k-points): 12 s on 16 vCPUs (AMD EPYC).", "Together these used 5.3 vCPU-minutes."]}}